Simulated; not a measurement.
{"formula": "Zn4MnTe5", "space_group": "Cm", "property": "magnetic ordering temperature, exchange couplings and magnons", "method": {"name": "r²SCAN linear response, with a classical Monte Carlo", "program": "The DFT code and UppASD 6.0.2", "known_error": "On insulators it came within a fifth of the measured ordering temperature for 10 of 16 in our first test, but within a quarter for only 3 of 11 in a second, where it gave 0.5 to 5 times the measured one."}, "notes": ["These values belong to the calculated collinear order, which may well not be the real one, and another order would have others.", "The spins are turned slightly, with all the electrons free to relax, and the energy is mapped on E = −Σ J e·e over pairs of unit vectors, so a positive J favours parallel spins.", "The response is on a k-mesh of 36 points, with 212 empty bands and a smearing of 0.05 eV.", "The model leaves out anisotropy, which can hold a collinear order against a small gain.", "The Curie–Weiss temperature is much rougher than an ordering temperature, and can have the wrong sign where couplings compete.", "A coupling's neighbours are the number of such pairs that an atom of its first site has, on average.", "With the same couplings, quantum spins S would have mean-field and Curie–Weiss temperatures (S + 1)/S times as large as these classical ones.", "For Cr, Mn, Fe and Ni, r²SCAN's couplings are about 1.1 to 1.7 times too strong (judging by Alaei et al., arXiv:2504.15764). Classical spins order too low, which partly hides that in the temperature.", "The values leave out spin–orbit coupling.", "The remaining notes are on the crystal's structure and ground state.", "Without a U, the gap in r²SCAN+rVV10 of a compound with moments on an open d shell can be several times too narrow.", "With spin–orbit coupling a gap in r²SCAN+rVV10 is usually too narrow, so it needn't be nearer the real one than the gap without.", "r²SCAN+rVV10 can choose the wrong magnetic order, or give one to a crystal that really has none."], "caution": "Some of these results are doubtful; see the notes after them.", "values": {"neel_temperature_K": null, "mean_field_temperature_K": 132, "curie_weiss_temperature_K": -141, "model_keeps_the_order": false, "magnon_bandwidth_meV": null, "mean_spins_with_what_they_induce_μB": {"Mn": 4.93}, "chief_couplings": [{"pair": "Mn–Mn", "distance_Å": 4.31, "neighbours": 2, "spins": "opposed", "J_meV": -17.1}, {"pair": "Mn–Mn", "distance_Å": 7.5, "neighbours": 4, "spins": "half opposed", "J_meV": -0.48}, {"pair": "Mn–Mn", "distance_Å": 8.63, "neighbours": 2, "spins": "parallel", "J_meV": -0.13}, {"pair": "Mn–Mn", "distance_Å": 11.46, "neighbours": 8, "spins": "25% opposed", "J_meV": -0.06}]}, "structure": {"cell": {"a": 14.362, "b": 4.313, "c": 10.618, "beta": 119.38}, "sites": [["Zn", "2a", 0, 0, 0], ["Zn", "2a", 0.1998, 0, 0.7959], ["Zn", "2a", 0.403, 0, 0.6063], ["Zn", "2a", 0.6041, 0, 0.4026], ["Mn", "2a", 0.802, 0, 0.2013], ["Te", "2a", 0.0065, 0, 0.2525], ["Te", "2a", 0.1969, 0, 0.0425], ["Te", "2a", 0.4003, 0, 0.8526], ["Te", "2a", 0.6002, 0, 0.6486], ["Te", "2a", 0.8039, 0, 0.458]], "relaxed_in": "r²SCAN+rVV10", "starting_structure": "a guess, made by putting other elements into another crystal's structure, and relaxing or resizing it with learned potentials"}, "ground_state": {"method": "r²SCAN+rVV10", "program": "dft", "energy_above_hull_meV_per_atom": 11, "magnetic_order": "antiferromagnetic"}, "notes_on_the_results": {"notes": ["In this calculation it is an insulator.", "All of one atom's couplings add up to: Mn +33.9 meV. In such a sum each counts as positive where it favours this order. The model fades them out between 7 and 14 Å, and each sum is of the faded ones, though the chief couplings are given whole. In the model, parallel spins lie 35 meV per spin above this order, with the structure held.", "Cooled in UppASD, the model ends in a spiral or canted state, 0.06 meV per spin below this order. That gain is 0.3% of the cooled state's energy. In that state the Mn–Mn pairs at 7.50 Å that are opposed in this order have a mean cosine of −0.84, and the Mn–Mn pairs at 11.46 Å that are parallel in this order have a mean cosine of −0.94.", "In a classical Monte Carlo (UppASD) the cooled state orders at 7.0 K, against 132 K in mean field. Since that state isn't the collinear order that was calculated, only the mean-field figure, which is nearly the same for both, is given as a value. Its couplings of over a twentieth of the strongest join the spins only into chains. The Monte Carlo's figure then rests on what little holds the order together, and on the shape of the sample that was simulated, so it isn't given as a value. Whether and where the real crystal orders would also depend on quantum fluctuations and on the anisotropy, which is left out.", "The remaining notes are on the crystal's structure and ground state.", "The ground state's band edges weren't searched for again with spin–orbit coupling, so its gap with that may be too wide."]}, "run_times": {"this_property": ["r²SCAN single point (20 atoms, 36 k-points, spin-polarised, light settings): 18 s on 16 vCPUs (AMD EPYC).", "r²SCAN single point with exchange couplings (20 atoms, 36 k-points, spin-polarised): 5.7 min on 32 vCPUs (AMD EPYC).", "UppASD, classical Heisenberg Monte Carlo temperature scan with the model's ground state (2 spins and 42 couplings per cell, supercells of some thousands of spins): 38 s on 16 vCPUs (AMD EPYC).", "Together these used 3.3 vCPU-hours."]}}